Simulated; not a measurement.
{"material": "Pm-3m LaCd(110) on I4/mcm Fe₂B(211)", "family": "joints between two conductors", "design": {"substrate": "Fe2B", "film": "LaCd", "fit": 1}, "method": "One abrupt interface between two stoichiometric slabs in vacuum, at 0 K, with the film strained to the substrate. Indices are on the axes of each space group's standard setting. Each crystal was relaxed beforehand in r²SCAN+rVV10 in VASP. The learned potential PET-MAD ranked its faces and endings, and with D3 chose the arrangement, and but for magnetic metals and some other magnets set the film's thinning and inner displacements and each slab's far face, which DFT holds as they are. r²SCAN+rVV10 in our DFT code (PAW, 480 eV, dipole correction) relaxed up to 6 Å on each side of the interface, and the same atoms of each slab alone, for up to three pairs of endings. The values are those of the pair with the highest work of separation less the cost of its two cuts, which is the potential's less what the bare slabs gain in DFT.", "check_against_measurements": {"summary": "The works were compared with published values for 30 pairs. The 6 pairs of solid elements, whose values rest on estimated surface energies, were 0.27 J/m² off (root mean square), but the 24 of a metal on a carbide, nitride or boride, mostly measured as liquid drops and then raised by 28% (the median by which the solid metals' calculated surface energies exceed their liquids' measured surface tensions), were 1.3 J/m² too high on average, and their differences hardly beat predicting none (1.15 against 1.26 J/m²). The work functions of 41 faces, nearly all of elements, were 0.31 eV off, and 0.11 eV too low on average. Works between other compounds, and the distance, are unchecked. About a fifth of the library was added after this comparison: most of its magnets, ordered alloys and semimetals, every crystal of over 24 atoms, and those with Pr, Nd or a noble gas.", "properties": {"work of separation": {"bar": "missed, with an error in a change of 1.18 J/m², against a bar of 0.45 and 1.44 for predicting no change", "least_change_taken_as_resolved": "1.45 J/m²"}, "contact potential": {"bar": "missed, with an error in a change of 0.41 eV, against a bar of 0.30 and 0.82 for predicting no change", "least_change_taken_as_resolved": "0.45 eV"}}}, "warnings": ["Nothing tests how far the two crystals would react in time, or whether this interface could be grown. Other faces, endings or oxygen contents can give very different values."], "substrate": {"formula": "Fe2B", "space_group": "I4/mcm", "lattice_lengths_A": [5.081, 5.081, 4.226], "face": "(211)", "cells_in_the_ending": 1, "outer_planes_before_relaxing": "FeB, Fe₂ at 0.5 Å, FeB at 0.9 Å, FeB at 2.1 Å", "on_the_relaxed_bare_face": "each element's outermost atom lies at a depth of 0.0 Å for B and 0.1 Å for Fe", "bare_work_function_eV": 4.77}, "film": {"formula": "LaCd", "space_group": "Pm-3m", "lattice_lengths_A": [3.905, 3.905, 3.905], "face": "(110)", "cells_in_the_ending": 1, "outer_planes_before_relaxing": "LaCd, LaCd at 2.8 Å", "on_the_relaxed_bare_face": "each element's outermost atom lies at a depth of 0.0 Å for La and 0.3 Å for Cd", "note": "The lattice lengths are the unstrained crystal's, and the bare levels the strained film's.", "bare_work_function_eV": 3.23}, "fit": "4 cells of LaCd(110) on 3 of Fe₂B(211), with [1-11] along [01-1], in 81.8 Å² and 148 atoms; the film is strained by −1.0% and −4.2% in the plane and +3.2% along its normal", "values": {"work_of_separation_J_per_m2": 2.92, "shortest_distance_across_A": 2.55, "contact_potential_eV": -1.54}, "standard_errors": {}, "definitions": {"work_of_separation_J_per_m2": "The energy to part the interface into two relaxed slabs, with the film still strained.", "shortest_distance_across_A": "The shortest distance between an atom of the substrate and one of the film.", "contact_potential_eV": "The film's work function less the substrate's, on the bare faces that join."}, "search": ["the learned potential PET-MAD, with D3's dispersion, relaxed 32 placings, and has a work of separation of 3.42 J/m² for this one", "Fe₂B ends, before relaxing and in one cell of its face, in FeB, Fe₂ at 0.5 Å, FeB at 0.9 Å, FeB at 2.1 Å", "LaCd ends, before relaxing and in one cell of its face, in LaCd, LaCd at 2.8 Å", "the potential has no spin, and was given Cr in place of Fe", "in the search, ferromagnetic Fe₂B kept its bulk's structure throughout"], "other_endings": [], "bonding": "shortest distance across 2.55 Å (Cd–B, the film's atom first); contacts within 1.17 times their covalent radii and 0.7 Å of both atoms' shortest: Cd–B 2.4 per nm² at 2.55–2.61 Å, Cd–Fe 9.8 per nm² at 2.65–2.96 Å, La–B 7.3 per nm² at 2.74–3.19 Å, La–Fe 14.7 per nm² at 2.83–3.29 Å", "structure": {"cell_A": [[-0.955, 6.539, 0.0], [-12.504, 0.0, 0.0], [0.0, 0.0, 38.4]], "symbols": "B Fe Fe Fe Fe B B Fe Fe Fe Fe B B Fe Fe Fe Fe B B Fe Fe Fe Fe B B Fe Fe Fe Fe B B Fe Fe Fe Fe B B Fe Fe Fe Fe B B Fe Fe Fe Fe B B Fe Fe Fe Fe B B Fe Fe Fe Fe B B Fe Fe Fe Fe B B Fe Fe Fe Fe B B Fe Fe Fe Fe B B Fe Fe Fe Fe B B Fe Fe Fe Fe B B Fe Fe Fe Fe B B Fe Fe Fe Fe B B Fe Fe Fe Fe B La Cd La Cd La Cd La Cd La Cd La Cd La Cd La Cd La Cd La Cd La Cd La Cd La Cd La Cd La Cd La Cd La Cd La Cd La Cd La Cd", "substrate_atoms": 108, "positions_from_the_learned_potential_A": [[-7.68, 2.9, 6.97], [-5.56, 5.92, 7.13], [-5.6, 3.23, 7.47], [-6.67, 1.05, 7.47], [-7.66, 4.9, 7.8], [-4.59, 1.38, 7.97], [-6.61, 6.4, 8.97], [-7.71, 2.87, 9.13], [-7.74, 0.18, 9.47], [-5.6, 4.55, 9.47], [-5.64, 1.86, 9.8], [-7.68, 4.87, 9.97], [-8.76, 3.35, 10.97], [-6.63, 6.37, 11.14], [-6.67, 3.68, 11.47], [-7.74, 1.5, 11.47], [-8.73, 5.35, 11.8], [-5.66, 1.83, 11.97], [-6.73, 0.31, 12.97], [-8.78, 3.33, 13.14], [-4.65, 0.64, 13.47], [-6.67, 5.0, 13.47], [-6.71, 2.31, 13.81], [-8.76, 5.33, 13.97], [-5.66, 3.8, 14.97], [-6.75, 0.28, 15.14], [-7.74, 4.13, 15.47], [-4.65, 1.96, 15.48], [-5.64, 5.8, 15.81], [-6.73, 2.28, 15.97], [-7.8, 0.76, 16.97], [-5.68, 3.78, 17.14], [-5.72, 1.09, 17.47], [-7.74, 5.45, 17.48], [-7.78, 2.76, 17.81], [-5.66, 5.78, 17.97], [-3.52, 2.9, 6.97], [-1.4, 5.92, 7.13], [-1.43, 3.23, 7.47], [-2.5, 1.05, 7.47], [-3.49, 4.9, 7.8], [-0.42, 1.38, 7.97], [-2.44, 6.4, 8.97], [-3.54, 2.87, 9.13], [-3.57, 0.18, 9.47], [-1.43, 4.55, 9.47], [-1.47, 1.86, 9.8], [-3.52, 4.87, 9.97], [-4.59, 3.35, 10.97], [-2.47, 6.37, 11.14], [-2.5, 3.68, 11.47], [-3.57, 1.5, 11.47], [-4.57, 5.35, 11.8], [-1.49, 1.83, 11.97], [-2.56, 0.31, 12.97], [-4.61, 3.33, 13.14], [-0.48, 0.64, 13.47], [-2.5, 5.0, 13.47], [-2.54, 2.31, 13.81], [-4.59, 5.33, 13.97], [-1.49, 3.8, 14.97], [-2.58, 0.28, 15.14], [-3.57, 4.13, 15.47], [-0.48, 1.96, 15.48], [-1.47, 5.8, 15.81], [-2.56, 2.28, 15.97], [-3.63, 0.76, 16.97], [-1.51, 3.78, 17.14], [-1.55, 1.09, 17.47], [-3.57, 5.45, 17.48], [-3.61, 2.76, 17.81], [-1.49, 5.78, 17.97], [-11.85, 2.9, 6.97], [-9.73, 5.92, 7.13], [-9.77, 3.23, 7.47], [-10.84, 1.05, 7.47], [-11.83, 4.9, 7.8], [-8.76, 1.38, 7.97], [-10.78, 6.4, 8.97], [-11.87, 2.87, 9.13], [-11.91, 0.18, 9.47], [-9.77, 4.55, 9.47], [-9.8, 1.86, 9.8], [-11.85, 4.87, 9.97], [-12.92, 3.35, 10.97], [-10.8, 6.37, 11.14], [-10.84, 3.68, 11.47], [-11.91, 1.5, 11.47], [-12.9, 5.35, 11.8], [-9.83, 1.83, 11.97], [-10.9, 0.31, 12.97], [-12.94, 3.33, 13.14], [-8.81, 0.64, 13.47], [-10.84, 5.0, 13.47], [-10.88, 2.31, 13.81], [-12.92, 5.33, 13.97], [-9.83, 3.8, 14.97], [-10.92, 0.28, 15.14], [-11.91, 4.13, 15.47], [-8.81, 1.96, 15.48], [-9.8, 5.8, 15.81], [-10.9, 2.28, 15.97], [-11.97, 0.76, 16.97], [-9.85, 3.78, 17.14], [-9.88, 1.09, 17.47], [-11.91, 5.45, 17.48], [-11.95, 2.76, 17.81], [-9.83, 5.78, 17.97], [-12.78, 6.29, 31.43], [-12.3, 3.02, 31.16], [-10.62, 2.2, 28.42], [-1.0, 0.57, 28.7], [-12.79, 6.29, 25.69], [-12.31, 3.02, 25.69], [-10.56, 2.13, 22.84], [-1.07, 0.79, 22.79], [-11.5, 0.1, 19.93], [-12.69, 3.05, 20.35], [-2.69, 1.38, 31.43], [-3.16, 4.65, 31.16], [-1.49, 3.84, 28.42], [-4.37, 2.21, 28.7], [-2.69, 1.38, 25.69], [-3.17, 4.65, 25.69], [-1.53, 4.04, 23.02], [-4.22, 2.04, 22.85], [-2.9, 0.93, 19.84], [-2.66, 4.38, 19.9], [-6.05, 3.02, 31.43], [-6.53, 6.29, 31.16], [-4.85, 5.47, 28.42], [-7.73, 3.84, 28.7], [-6.06, 3.02, 25.69], [-6.53, 6.29, 25.69], [-4.73, 5.33, 22.76], [-7.75, 4.03, 22.94], [-5.78, 3.47, 20.0], [-6.79, 6.43, 20.16], [-9.42, 4.65, 31.43], [-8.94, 1.38, 31.16], [-7.26, 0.57, 28.42], [-11.1, 5.48, 28.7], [-9.42, 4.65, 25.69], [-8.94, 1.38, 25.69], [-7.24, 0.74, 22.9], [-11.0, 5.4, 22.89], [-9.56, 3.98, 20.08], [-8.33, 0.94, 19.78]], "relaxed_positions_A": [[-7.68, 2.9, 6.97], [-5.56, 5.92, 7.13], [-5.6, 3.23, 7.47], [-6.67, 1.05, 7.47], [-7.66, 4.9, 7.8], [-4.59, 1.38, 7.97], [-6.61, 6.4, 8.97], [-7.71, 2.87, 9.13], [-7.74, 0.18, 9.47], [-5.6, 4.55, 9.47], [-5.64, 1.86, 9.8], [-7.68, 4.87, 9.97], [-8.76, 3.35, 10.97], [-6.63, 6.37, 11.14], [-6.67, 3.68, 11.47], [-7.74, 1.5, 11.47], [-8.73, 5.35, 11.8], [-5.66, 1.83, 11.97], [-6.73, 0.31, 12.97], [-8.77, 3.34, 13.14], [-4.65, 0.66, 13.47], [-6.65, 5.0, 13.47], [-6.7, 2.31, 13.79], [-8.72, 5.38, 13.94], [-5.67, 3.78, 14.98], [-6.75, 0.31, 15.19], [-7.76, 4.18, 15.48], [-4.58, 1.93, 15.51], [-5.66, 5.82, 15.77], [-6.64, 2.38, 15.9], [-7.88, 0.62, 17.12], [-5.71, 3.83, 17.11], [-5.78, 1.14, 17.52], [-7.74, 5.36, 17.63], [-7.81, 2.69, 17.69], [-5.64, 5.83, 17.93], [-3.52, 2.9, 6.97], [-1.4, 5.92, 7.13], [-1.43, 3.23, 7.47], [-2.5, 1.05, 7.47], [-3.49, 4.9, 7.8], [-0.42, 1.38, 7.97], [-2.44, 6.4, 8.97], [-3.54, 2.87, 9.13], [-3.57, 0.18, 9.47], [-1.43, 4.55, 9.47], [-1.47, 1.86, 9.8], [-3.52, 4.87, 9.97], [-4.59, 3.35, 10.97], [-2.47, 6.37, 11.14], [-2.5, 3.68, 11.47], [-3.57, 1.5, 11.47], [-4.57, 5.35, 11.8], [-1.49, 1.83, 11.97], [-2.56, 0.31, 12.97], [-4.6, 3.34, 13.14], [-0.49, 0.65, 13.46], [-2.48, 5.0, 13.46], [-2.53, 2.31, 13.79], [-4.55, 5.38, 13.95], [-1.51, 3.76, 15.0], [-2.59, 0.32, 15.19], [-3.58, 4.18, 15.47], [-0.41, 1.93, 15.49], [-1.48, 5.79, 15.73], [-2.46, 2.39, 15.91], [-3.72, 0.62, 17.18], [-1.49, 3.8, 17.18], [-1.57, 1.14, 17.43], [-3.6, 5.35, 17.54], [-3.64, 2.71, 17.69], [-1.54, 5.83, 17.82], [-11.85, 2.9, 6.97], [-9.73, 5.92, 7.13], [-9.77, 3.23, 7.47], [-10.84, 1.05, 7.47], [-11.83, 4.9, 7.8], [-8.76, 1.38, 7.97], [-10.78, 6.4, 8.97], [-11.87, 2.87, 9.13], [-11.91, 0.18, 9.47], [-9.77, 4.55, 9.47], [-9.8, 1.86, 9.8], [-11.85, 4.87, 9.97], [-12.92, 3.35, 10.97], [-10.8, 6.37, 11.14], [-10.84, 3.68, 11.47], [-11.91, 1.5, 11.47], [-12.9, 5.35, 11.8], [-9.83, 1.83, 11.97], [-10.9, 0.31, 12.97], [-12.94, 3.34, 13.14], [-8.82, 0.65, 13.46], [-10.82, 5.0, 13.46], [-10.87, 2.3, 13.78], [-12.88, 5.38, 13.93], [-9.84, 3.77, 14.97], [-10.93, 0.31, 15.18], [-11.93, 4.16, 15.46], [-8.76, 1.93, 15.48], [-9.81, 5.81, 15.74], [-10.81, 2.39, 15.89], [-12.05, 0.58, 17.17], [-9.86, 3.83, 17.1], [-9.95, 1.15, 17.46], [-11.92, 5.32, 17.51], [-11.92, 2.64, 17.73], [-9.86, 5.85, 17.85], [-12.77, 6.25, 31.46], [-12.29, 2.98, 31.19], [-10.62, 2.17, 28.45], [-0.99, 0.54, 28.73], [-12.78, 6.25, 25.72], [-12.3, 2.98, 25.72], [-10.57, 2.15, 22.86], [-1.06, 0.8, 22.87], [-11.59, -0.0, 19.99], [-12.66, 3.05, 20.23], [-2.68, 1.35, 31.46], [-3.15, 4.62, 31.19], [-1.48, 3.8, 28.45], [-4.36, 2.17, 28.73], [-2.68, 1.35, 25.72], [-3.16, 4.62, 25.72], [-1.48, 4.05, 22.96], [-4.22, 2.12, 22.91], [-2.87, 0.87, 19.93], [-2.68, 4.28, 19.85], [-6.04, 2.98, 31.46], [-6.52, 6.25, 31.19], [-4.84, 5.44, 28.45], [-7.72, 3.81, 28.73], [-6.05, 2.98, 25.72], [-6.52, 6.25, 25.72], [-4.78, 5.39, 22.83], [-7.76, 3.98, 22.92], [-5.81, 3.36, 19.95], [-6.84, 6.37, 20.12], [-9.41, 4.62, 31.46], [-8.93, 1.35, 31.19], [-7.25, 0.53, 28.45], [-11.09, 5.44, 28.73], [-9.41, 4.62, 25.72], [-8.93, 1.35, 25.72], [-7.22, 0.69, 22.89], [-10.96, 5.41, 22.9], [-9.57, 4.03, 20.0], [-8.41, 0.97, 19.8]], "largest_force_eV_per_A": 0.075}, "run_times": ["structure search with the learned potential PET-MAD and D3 (148 atoms): 207 s on 16 vCPUs (AMD EPYC).", "r²SCAN+rVV10 relaxation of a slab in our DFT code (148 atoms): 13,993 s on 16 vCPUs (Intel Xeon).", "r²SCAN+rVV10 relaxation of a slab in our DFT code, 3 runs (40 to 148 atoms): 170 to 1,948 s each on 16 vCPUs (AMD EPYC, Intel Xeon).", "r²SCAN+rVV10 single point of a slab in our DFT code (148 atoms): 1,001 s on 60 vCPUs (AMD EPYC).", "r²SCAN+rVV10 single point of a slab in our DFT code, 2 runs (40 to 108 atoms): 105 to 229 s each on 16 vCPUs (AMD EPYC)."]}